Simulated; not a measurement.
{"series": "A molecule breaks one of a surface atom's bonds (the proton's relay: none; the surface: β-Si₃N₄(0001) with 6.0 NH₂ and 6.0 NH per nm²; the site: 1; the bond: to *NH (a back bond); the atom's end groups: F; the atom's bonds to the solid: 3)", "what_changes": "the etchant", "about": "These values are gathered from the members' own records, and the series may have further members that aren't given here. A pair of members is compared in the methods that have both. The methods disagree on it if two put it in opposite orders, each by more than any stated margin, and it's otherwise too close to tell if one is within that margin. Signs are counted likewise. A percentage is null where the mean size is within the margin. Agreement between methods doesn't show that they're right.", "quantities": [{"quantity": "the barrier from the lowest earlier minimum on the surface to the saddle, in eV", "methods_and_checks": [{"for": ["CHF₃", "FNO", "HBr", "HCOOH", "HCl", "HF", "H₂", "H₂O", "MeOH"], "about": "Plane-wave PAW DFT on slabs in the DFT code, with no zero-point terms. A learned potential proposed the structures, r²SCAN+rVV10 converged them, and any other method is a single point on those. Where 17 saddles from the same search were set against experiments, mostly for small molecules on silicon and metals, r²SCAN+rVV10's energy from the gas was off by 0.38 eV on average (70% of their mean size), and too low in 16. Against seven measured activation energies of eliminations from silanes, halodisilanes and germanes in the gas, r²SCAN+rVV10 with zero-point terms was off by 0.18 eV on average (8%), and missed our mark on the changes between like reactions (0.28 eV off, or about 100% of their mean size). On those molecules ωB97M-V (7%) and CCSD(T) (5%) met our marks. The highest step of one atom's removal didn't predict the measured activation energies of eight whole etches of Si and SiO₂, and missed our mark. Three of those, all by halogens or their atoms, had a stage for which no path to a stable product was found, and the other five were off by 0.8 eV on average (about 80%). RPBE has no dispersion term, so can put a state that dispersion binds, as it does a large adsorbed molecule, far too high. The methods' agreement is therefore also counted without it. A value “on a cluster” is a hybrid's on the slab, corrected to the named method on a cluster that is cut from it, and so isn't independent of that hybrid's."}, {"for": ["CH₂F₂", "COF₂", "ClF₃", "PF₃", "SF₄"], "about": "Plane-wave PAW DFT on slabs in the DFT code, with no zero-point terms. A learned potential proposed the structures, r²SCAN+rVV10 converged them, and any other method is a single point on those. Where 17 saddles from the same search were set against experiments, mostly for small molecules on silicon and metals, r²SCAN+rVV10's energy from the gas was off by 0.38 eV on average (70% of their mean size), and too low in 16. Against seven measured activation energies of eliminations from silanes, halodisilanes and germanes in the gas, r²SCAN+rVV10 with zero-point terms was off by 0.18 eV on average (8%), and missed our mark on the changes between like reactions (0.28 eV off, or about 100% of their mean size). On those molecules ωB97M-V (7%) and CCSD(T) (5%) met our marks. The highest step of one atom's removal didn't predict the measured activation energies of eight whole etches of Si and SiO₂, and missed our mark. Three of those, all by halogens or their atoms, had a stage for which no path to a stable product was found, and the other five were off by 0.8 eV on average (about 80%). RPBE has no dispersion term, so can put a state that dispersion binds, as it does a large adsorbed molecule, far too high. The methods' agreement is therefore also counted without it."}], "members": [{"member": "CHF₃", "note": "Its own record lists a doubt.", "r²SCAN+rVV10": 4.41, "HSE06-D3(BJ)": 4.83, "rev-vdW-DF2": 4.36, "RPBE": 5.09, "ωB97M-V on a cluster": 4.79}, {"member": "CH₂F₂", "note": "Its own record lists a doubt.", "r²SCAN+rVV10": 3.84, "HSE06-D3(BJ)": 4.24, "rev-vdW-DF2": 3.83, "RPBE": 4.67, "ωB97M-V": 4.1}, {"member": "COF₂", "note": "Its own record lists a doubt.", "r²SCAN+rVV10": 2.44, "HSE06-D3(BJ)": 2.71, "rev-vdW-DF2": 2.47, "RPBE": 3.31, "ωB97M-V": 2.59}, {"member": "ClF₃", "note": "No path was found. A search for the etchant's first reaction there has a record of its own."}, {"member": "FNO", "note": "Its own record lists a doubt.", "r²SCAN+rVV10": 1.41, "CCSD(T) on a cluster": 1.37, "HSE06-D3(BJ)": 1.37, "rev-vdW-DF2": 1.49, "RPBE": 2.0, "ωB97M-V on a cluster": 1.61}, {"member": "HBr", "note": "No stable product was found. The bond may stay as a dative one, so this is an addition across it. In its adsorbed complex a proton is shared or has passed to a base."}, {"member": "HCOOH", "note": "Its own record lists a doubt. The bond may stay as a dative one, so this is an addition across it.", "r²SCAN+rVV10": 1.07, "CCSD(T) on a cluster": 1.16, "HSE06-D3(BJ)": 1.16, "rev-vdW-DF2": 1.08, "RPBE": 1.38, "ωB97M-V": 1.1}, {"member": "HCl", "note": "No stable product was found. The bond may stay as a dative one, so this is an addition across it. In its adsorbed complex a proton is shared or has passed to a base."}, {"member": "HF", "note": "Its own record lists a doubt. The bond may stay as a dative one, so this is an addition across it.", "r²SCAN+rVV10": 1.38, "CCSD(T) on a cluster": 1.46, "HSE06-D3(BJ)": 1.46, "rev-vdW-DF2": 1.38, "RPBE": 1.59, "ωB97M-V": 1.36}, {"member": "H₂", "note": "Its own record lists a doubt. The bond may stay as a dative one, so this is an addition across it.", "r²SCAN+rVV10": 2.65, "CCSD(T) on a cluster": 2.9, "HSE06-D3(BJ)": 2.61, "rev-vdW-DF2": 2.62, "RPBE": 2.85, "ωB97M-V": 2.79}, {"member": "H₂O", "note": "Its own record lists a doubt. The bond may stay as a dative one, so this is an addition across it.", "r²SCAN+rVV10": 1.75, "CCSD(T) on a cluster": 1.96, "HSE06-D3(BJ)": 1.81, "rev-vdW-DF2": 1.69, "RPBE": 2.02, "ωB97M-V": 1.89}, {"member": "MeOH", "note": "Its own record lists a doubt. The bond may stay as a dative one, so this is an addition across it.", "r²SCAN+rVV10": 1.88, "CCSD(T) on a cluster": 2.07, "HSE06-D3(BJ)": 1.98, "rev-vdW-DF2": 1.84, "RPBE": 2.24, "ωB97M-V": 2.03}, {"member": "PF₃", "note": "No path was found."}, {"member": "SF₄", "note": "No path was found."}], "agreement": {"margin": 0.03, "all methods but RPBE and ωB97M-V on a cluster and CCSD(T) on a cluster": {"on_each_member's_sign": {"agree": 9, "disagree": 0}, "on_each_pair's_order": {"agree": 34, "disagree": 2}}, "all methods": {"on_each_member's_sign": {"agree": 9, "disagree": 0}, "on_each_pair's_order": {"agree": 33, "disagree": 2, "too_close_to_tell": 1}}, "HSE06-D3(BJ) against r²SCAN+rVV10": {"on_each_member's_sign": {"agree": 9, "disagree": 0}, "on_each_pair's_order": {"agree": 34, "disagree": 1, "too_close_to_tell": 1}, "mean_difference": 0.149, "mean_absolute_difference_as_percent_of_the_mean_size": 7.2, "mean_absolute_difference_in_changes_between_members_as_percent_of_their_mean_size": 15.1}, "rev-vdW-DF2 against r²SCAN+rVV10": {"on_each_member's_sign": {"agree": 9, "disagree": 0}, "on_each_pair's_order": {"agree": 35, "disagree": 0, "too_close_to_tell": 1}, "mean_difference": -0.00778, "mean_absolute_difference_as_percent_of_the_mean_size": 1.5, "mean_absolute_difference_in_changes_between_members_as_percent_of_their_mean_size": 3.9}, "ωB97M-V against r²SCAN+rVV10": {"on_each_member's_sign": {"agree": 7, "disagree": 0}, "on_each_pair's_order": {"agree": 21, "disagree": 0}, "mean_difference": 0.121, "mean_absolute_difference_as_percent_of_the_mean_size": 5.9, "mean_absolute_difference_in_changes_between_members_as_percent_of_their_mean_size": 9.4}, "RPBE against r²SCAN+rVV10": {"on_each_member's_sign": {"agree": 9, "disagree": 0}, "on_each_pair's_order": {"agree": 33, "disagree": 1, "too_close_to_tell": 2}, "mean_difference": 0.48, "mean_absolute_difference_as_percent_of_the_mean_size": 20.7, "mean_absolute_difference_in_changes_between_members_as_percent_of_their_mean_size": 23.6}, "CCSD(T) on a cluster against r²SCAN+rVV10": {"on_each_member's_sign": {"agree": 6, "disagree": 0}, "on_each_pair's_order": {"agree": 14, "disagree": 0, "too_close_to_tell": 1}, "mean_difference": 0.13, "mean_absolute_difference_as_percent_of_the_mean_size": 8.5, "mean_absolute_difference_in_changes_between_members_as_percent_of_their_mean_size": 19.9}, "ωB97M-V on a cluster against r²SCAN+rVV10": {"on_each_member's_sign": {"agree": 2, "disagree": 0}, "on_each_pair's_order": {"agree": 1, "disagree": 0}, "mean_difference": 0.29, "mean_absolute_difference_as_percent_of_the_mean_size": 10.0, "mean_absolute_difference_in_changes_between_members_as_percent_of_their_mean_size": 6.0}}}, {"quantity": "the largest rise on the whole way from the reactants to the products, any desorption included, in eV", "methods_and_checks": [{"for": ["CHF₃", "FNO", "HBr", "HCOOH", "HCl", "HF", "H₂", "H₂O", "MeOH"], "about": "Plane-wave PAW DFT on slabs in the DFT code, with no zero-point terms. A learned potential proposed the structures, r²SCAN+rVV10 converged them, and any other method is a single point on those. Where 17 saddles from the same search were set against experiments, mostly for small molecules on silicon and metals, r²SCAN+rVV10's energy from the gas was off by 0.38 eV on average (70% of their mean size), and too low in 16. Against seven measured activation energies of eliminations from silanes, halodisilanes and germanes in the gas, r²SCAN+rVV10 with zero-point terms was off by 0.18 eV on average (8%), and missed our mark on the changes between like reactions (0.28 eV off, or about 100% of their mean size). On those molecules ωB97M-V (7%) and CCSD(T) (5%) met our marks. The highest step of one atom's removal didn't predict the measured activation energies of eight whole etches of Si and SiO₂, and missed our mark. Three of those, all by halogens or their atoms, had a stage for which no path to a stable product was found, and the other five were off by 0.8 eV on average (about 80%). RPBE has no dispersion term, so can put a state that dispersion binds, as it does a large adsorbed molecule, far too high. The methods' agreement is therefore also counted without it. A value “on a cluster” is a hybrid's on the slab, corrected to the named method on a cluster that is cut from it, and so isn't independent of that hybrid's."}, {"for": ["CH₂F₂", "COF₂", "ClF₃", "PF₃", "SF₄"], "about": "Plane-wave PAW DFT on slabs in the DFT code, with no zero-point terms. A learned potential proposed the structures, r²SCAN+rVV10 converged them, and any other method is a single point on those. Where 17 saddles from the same search were set against experiments, mostly for small molecules on silicon and metals, r²SCAN+rVV10's energy from the gas was off by 0.38 eV on average (70% of their mean size), and too low in 16. Against seven measured activation energies of eliminations from silanes, halodisilanes and germanes in the gas, r²SCAN+rVV10 with zero-point terms was off by 0.18 eV on average (8%), and missed our mark on the changes between like reactions (0.28 eV off, or about 100% of their mean size). On those molecules ωB97M-V (7%) and CCSD(T) (5%) met our marks. The highest step of one atom's removal didn't predict the measured activation energies of eight whole etches of Si and SiO₂, and missed our mark. Three of those, all by halogens or their atoms, had a stage for which no path to a stable product was found, and the other five were off by 0.8 eV on average (about 80%). RPBE has no dispersion term, so can put a state that dispersion binds, as it does a large adsorbed molecule, far too high. The methods' agreement is therefore also counted without it."}], "members": [{"member": "CHF₃", "note": "Its own record lists a doubt.", "r²SCAN+rVV10": 4.41, "HSE06-D3(BJ)": 4.83, "rev-vdW-DF2": 4.36, "RPBE": 5.24, "ωB97M-V on a cluster": 4.79}, {"member": "CH₂F₂", "note": "Its own record lists a doubt.", "r²SCAN+rVV10": 3.84, "HSE06-D3(BJ)": 4.24, "rev-vdW-DF2": 3.83, "RPBE": 4.7, "ωB97M-V": 4.1}, {"member": "COF₂", "note": "Its own record lists a doubt.", "r²SCAN+rVV10": 2.44, "HSE06-D3(BJ)": 2.71, "rev-vdW-DF2": 2.47, "RPBE": 3.35, "ωB97M-V": 2.59}, {"member": "ClF₃", "note": "No path was found. A search for the etchant's first reaction there has a record of its own."}, {"member": "FNO", "note": "Its own record lists a doubt.", "r²SCAN+rVV10": 1.41, "CCSD(T) on a cluster": 1.37, "HSE06-D3(BJ)": 1.37, "rev-vdW-DF2": 1.49, "RPBE": 2.17, "ωB97M-V on a cluster": 1.61}, {"member": "HBr", "note": "No stable product was found. The bond may stay as a dative one, so this is an addition across it. In its adsorbed complex a proton is shared or has passed to a base."}, {"member": "HCOOH", "note": "Its own record lists a doubt. The bond may stay as a dative one, so this is an addition across it.", "r²SCAN+rVV10": 1.07, "CCSD(T) on a cluster": 1.16, "HSE06-D3(BJ)": 1.16, "rev-vdW-DF2": 1.08, "RPBE": 1.38, "ωB97M-V": 1.1}, {"member": "HCl", "note": "No stable product was found. The bond may stay as a dative one, so this is an addition across it. In its adsorbed complex a proton is shared or has passed to a base."}, {"member": "HF", "note": "Its own record lists a doubt. The bond may stay as a dative one, so this is an addition across it.", "r²SCAN+rVV10": 1.38, "CCSD(T) on a cluster": 1.46, "HSE06-D3(BJ)": 1.46, "rev-vdW-DF2": 1.38, "RPBE": 1.59, "ωB97M-V": 1.36}, {"member": "H₂", "note": "Its own record lists a doubt. The bond may stay as a dative one, so this is an addition across it.", "r²SCAN+rVV10": 2.65, "CCSD(T) on a cluster": 2.9, "HSE06-D3(BJ)": 2.61, "rev-vdW-DF2": 2.62, "RPBE": 2.85, "ωB97M-V": 2.79}, {"member": "H₂O", "note": "Its own record lists a doubt. The bond may stay as a dative one, so this is an addition across it.", "r²SCAN+rVV10": 1.75, "CCSD(T) on a cluster": 1.96, "HSE06-D3(BJ)": 1.81, "rev-vdW-DF2": 1.69, "RPBE": 2.02, "ωB97M-V": 1.89}, {"member": "MeOH", "note": "Its own record lists a doubt. The bond may stay as a dative one, so this is an addition across it.", "r²SCAN+rVV10": 1.88, "CCSD(T) on a cluster": 2.07, "HSE06-D3(BJ)": 1.98, "rev-vdW-DF2": 1.84, "RPBE": 2.24, "ωB97M-V": 2.03}, {"member": "PF₃", "note": "No path was found."}, {"member": "SF₄", "note": "No path was found."}], "agreement": {"margin": 0.03, "all methods but RPBE and ωB97M-V on a cluster and CCSD(T) on a cluster": {"on_each_member's_sign": {"agree": 9, "disagree": 0}, "on_each_pair's_order": {"agree": 34, "disagree": 2}}, "all methods": {"on_each_member's_sign": {"agree": 9, "disagree": 0}, "on_each_pair's_order": {"agree": 33, "disagree": 3}}, "HSE06-D3(BJ) against r²SCAN+rVV10": {"on_each_member's_sign": {"agree": 9, "disagree": 0}, "on_each_pair's_order": {"agree": 34, "disagree": 1, "too_close_to_tell": 1}, "mean_difference": 0.149, "mean_absolute_difference_as_percent_of_the_mean_size": 7.2, "mean_absolute_difference_in_changes_between_members_as_percent_of_their_mean_size": 15.1}, "rev-vdW-DF2 against r²SCAN+rVV10": {"on_each_member's_sign": {"agree": 9, "disagree": 0}, "on_each_pair's_order": {"agree": 35, "disagree": 0, "too_close_to_tell": 1}, "mean_difference": -0.00778, "mean_absolute_difference_as_percent_of_the_mean_size": 1.5, "mean_absolute_difference_in_changes_between_members_as_percent_of_their_mean_size": 3.9}, "ωB97M-V against r²SCAN+rVV10": {"on_each_member's_sign": {"agree": 7, "disagree": 0}, "on_each_pair's_order": {"agree": 21, "disagree": 0}, "mean_difference": 0.121, "mean_absolute_difference_as_percent_of_the_mean_size": 5.9, "mean_absolute_difference_in_changes_between_members_as_percent_of_their_mean_size": 9.4}, "RPBE against r²SCAN+rVV10": {"on_each_member's_sign": {"agree": 9, "disagree": 0}, "on_each_pair's_order": {"agree": 33, "disagree": 2, "too_close_to_tell": 1}, "mean_difference": 0.523, "mean_absolute_difference_as_percent_of_the_mean_size": 22.6, "mean_absolute_difference_in_changes_between_members_as_percent_of_their_mean_size": 26.6}, "CCSD(T) on a cluster against r²SCAN+rVV10": {"on_each_member's_sign": {"agree": 6, "disagree": 0}, "on_each_pair's_order": {"agree": 14, "disagree": 0, "too_close_to_tell": 1}, "mean_difference": 0.13, "mean_absolute_difference_as_percent_of_the_mean_size": 8.5, "mean_absolute_difference_in_changes_between_members_as_percent_of_their_mean_size": 19.9}, "ωB97M-V on a cluster against r²SCAN+rVV10": {"on_each_member's_sign": {"agree": 2, "disagree": 0}, "on_each_pair's_order": {"agree": 1, "disagree": 0}, "mean_difference": 0.29, "mean_absolute_difference_as_percent_of_the_mean_size": 10.0, "mean_absolute_difference_in_changes_between_members_as_percent_of_their_mean_size": 6.0}}}, {"quantity": "the saddle's energy from the gas, in eV", "methods_and_checks": [{"for": ["CHF₃", "FNO", "HBr", "HCOOH", "HCl", "HF", "H₂", "H₂O", "MeOH"], "about": "Plane-wave PAW DFT on slabs in the DFT code, with no zero-point terms. A learned potential proposed the structures, r²SCAN+rVV10 converged them, and any other method is a single point on those. Where 17 saddles from the same search were set against experiments, mostly for small molecules on silicon and metals, r²SCAN+rVV10's energy from the gas was off by 0.38 eV on average (70% of their mean size), and too low in 16. Against seven measured activation energies of eliminations from silanes, halodisilanes and germanes in the gas, r²SCAN+rVV10 with zero-point terms was off by 0.18 eV on average (8%), and missed our mark on the changes between like reactions (0.28 eV off, or about 100% of their mean size). On those molecules ωB97M-V (7%) and CCSD(T) (5%) met our marks. The highest step of one atom's removal didn't predict the measured activation energies of eight whole etches of Si and SiO₂, and missed our mark. Three of those, all by halogens or their atoms, had a stage for which no path to a stable product was found, and the other five were off by 0.8 eV on average (about 80%). RPBE has no dispersion term, so can put a state that dispersion binds, as it does a large adsorbed molecule, far too high. The methods' agreement is therefore also counted without it. A value “on a cluster” is a hybrid's on the slab, corrected to the named method on a cluster that is cut from it, and so isn't independent of that hybrid's."}, {"for": ["CH₂F₂", "COF₂", "ClF₃", "PF₃", "SF₄"], "about": "Plane-wave PAW DFT on slabs in the DFT code, with no zero-point terms. A learned potential proposed the structures, r²SCAN+rVV10 converged them, and any other method is a single point on those. Where 17 saddles from the same search were set against experiments, mostly for small molecules on silicon and metals, r²SCAN+rVV10's energy from the gas was off by 0.38 eV on average (70% of their mean size), and too low in 16. Against seven measured activation energies of eliminations from silanes, halodisilanes and germanes in the gas, r²SCAN+rVV10 with zero-point terms was off by 0.18 eV on average (8%), and missed our mark on the changes between like reactions (0.28 eV off, or about 100% of their mean size). On those molecules ωB97M-V (7%) and CCSD(T) (5%) met our marks. The highest step of one atom's removal didn't predict the measured activation energies of eight whole etches of Si and SiO₂, and missed our mark. Three of those, all by halogens or their atoms, had a stage for which no path to a stable product was found, and the other five were off by 0.8 eV on average (about 80%). RPBE has no dispersion term, so can put a state that dispersion binds, as it does a large adsorbed molecule, far too high. The methods' agreement is therefore also counted without it."}], "members": [{"member": "CHF₃", "note": "Its own record lists a doubt.", "r²SCAN+rVV10": 4.02, "HSE06-D3(BJ)": 4.51, "rev-vdW-DF2": 4.07, "RPBE": 5.24, "ωB97M-V on a cluster": 4.46}, {"member": "CH₂F₂", "note": "Its own record lists a doubt.", "r²SCAN+rVV10": 3.54, "HSE06-D3(BJ)": 3.99, "rev-vdW-DF2": 3.58, "RPBE": 4.7, "ωB97M-V": 3.81}, {"member": "COF₂", "note": "Its own record lists a doubt.", "r²SCAN+rVV10": 2.07, "HSE06-D3(BJ)": 2.4, "rev-vdW-DF2": 2.18, "RPBE": 3.35, "ωB97M-V": 2.23}, {"member": "ClF₃", "note": "No path was found. A search for the etchant's first reaction there has a record of its own."}, {"member": "FNO", "note": "Its own record lists a doubt.", "r²SCAN+rVV10": 1.04, "CCSD(T) on a cluster": 1.18, "HSE06-D3(BJ)": 1.25, "rev-vdW-DF2": 1.19, "RPBE": 2.17, "ωB97M-V on a cluster": 1.48}, {"member": "HBr", "note": "No stable product was found. The bond may stay as a dative one, so this is an addition across it. In its adsorbed complex a proton is shared or has passed to a base."}, {"member": "HCOOH", "note": "Its own record lists a doubt. The bond may stay as a dative one, so this is an addition across it.", "r²SCAN+rVV10": 0.36, "CCSD(T) on a cluster": 0.55, "HSE06-D3(BJ)": 0.5, "rev-vdW-DF2": 0.47, "RPBE": 1.25, "ωB97M-V": 0.48}, {"member": "HCl", "note": "No stable product was found. The bond may stay as a dative one, so this is an addition across it. In its adsorbed complex a proton is shared or has passed to a base."}, {"member": "HF", "note": "Its own record lists a doubt. The bond may stay as a dative one, so this is an addition across it.", "r²SCAN+rVV10": 0.56, "CCSD(T) on a cluster": 0.82, "HSE06-D3(BJ)": 0.75, "rev-vdW-DF2": 0.64, "RPBE": 1.2, "ωB97M-V": 0.69}, {"member": "H₂", "note": "Its own record lists a doubt. The bond may stay as a dative one, so this is an addition across it.", "r²SCAN+rVV10": 2.61, "CCSD(T) on a cluster": 2.86, "HSE06-D3(BJ)": 2.56, "rev-vdW-DF2": 2.59, "RPBE": 2.87, "ωB97M-V": 2.75}, {"member": "H₂O", "note": "Its own record lists a doubt. The bond may stay as a dative one, so this is an addition across it.", "r²SCAN+rVV10": 1.21, "CCSD(T) on a cluster": 1.49, "HSE06-D3(BJ)": 1.32, "rev-vdW-DF2": 1.24, "RPBE": 1.96, "ωB97M-V": 1.41}, {"member": "MeOH", "note": "Its own record lists a doubt. The bond may stay as a dative one, so this is an addition across it.", "r²SCAN+rVV10": 1.37, "CCSD(T) on a cluster": 1.6, "HSE06-D3(BJ)": 1.51, "rev-vdW-DF2": 1.39, "RPBE": 2.18, "ωB97M-V": 1.55}, {"member": "PF₃", "note": "No path was found."}, {"member": "SF₄", "note": "No path was found."}], "agreement": {"margin": 0.03, "all methods but RPBE and ωB97M-V on a cluster and CCSD(T) on a cluster": {"on_each_member's_sign": {"agree": 9, "disagree": 0}, "on_each_pair's_order": {"agree": 36, "disagree": 0}}, "all methods": {"on_each_member's_sign": {"agree": 9, "disagree": 0}, "on_each_pair's_order": {"agree": 32, "disagree": 3, "too_close_to_tell": 1}}, "HSE06-D3(BJ) against r²SCAN+rVV10": {"on_each_member's_sign": {"agree": 9, "disagree": 0}, "on_each_pair's_order": {"agree": 36, "disagree": 0}, "mean_difference": 0.223, "mean_absolute_difference_as_percent_of_the_mean_size": 12.6, "mean_absolute_difference_in_changes_between_members_as_percent_of_their_mean_size": 13.2}, "rev-vdW-DF2 against r²SCAN+rVV10": {"on_each_member's_sign": {"agree": 9, "disagree": 0}, "on_each_pair's_order": {"agree": 36, "disagree": 0}, "mean_difference": 0.0633, "mean_absolute_difference_as_percent_of_the_mean_size": 3.6, "mean_absolute_difference_in_changes_between_members_as_percent_of_their_mean_size": 4.2}, "ωB97M-V against r²SCAN+rVV10": {"on_each_member's_sign": {"agree": 7, "disagree": 0}, "on_each_pair's_order": {"agree": 21, "disagree": 0}, "mean_difference": 0.171, "mean_absolute_difference_as_percent_of_the_mean_size": 10.2, "mean_absolute_difference_in_changes_between_members_as_percent_of_their_mean_size": 4.3}, "RPBE against r²SCAN+rVV10": {"on_each_member's_sign": {"agree": 9, "disagree": 0}, "on_each_pair's_order": {"agree": 32, "disagree": 3, "too_close_to_tell": 1}, "mean_difference": 0.904, "mean_absolute_difference_as_percent_of_the_mean_size": 48.5, "mean_absolute_difference_in_changes_between_members_as_percent_of_their_mean_size": 25.2}, "CCSD(T) on a cluster against r²SCAN+rVV10": {"on_each_member's_sign": {"agree": 6, "disagree": 0}, "on_each_pair's_order": {"agree": 15, "disagree": 0}, "mean_difference": 0.225, "mean_absolute_difference_as_percent_of_the_mean_size": 18.9, "mean_absolute_difference_in_changes_between_members_as_percent_of_their_mean_size": 6.7}, "ωB97M-V on a cluster against r²SCAN+rVV10": {"on_each_member's_sign": {"agree": 2, "disagree": 0}, "on_each_pair's_order": {"agree": 1, "disagree": 0}, "mean_difference": 0.44, "mean_absolute_difference_as_percent_of_the_mean_size": 17.4, "mean_absolute_difference_in_changes_between_members_as_percent_of_their_mean_size": 0.0}}}, {"quantity": "the adsorption energy, in eV", "methods_and_checks": [{"for": ["CHF₃", "FNO", "HBr", "HCOOH", "HCl", "HF", "H₂", "H₂O", "MeOH"], "about": "Plane-wave PAW DFT on slabs in the DFT code, with no zero-point terms. A learned potential proposed the structures, r²SCAN+rVV10 converged them, and any other method is a single point on those. Where 17 saddles from the same search were set against experiments, mostly for small molecules on silicon and metals, r²SCAN+rVV10's energy from the gas was off by 0.38 eV on average (70% of their mean size), and too low in 16. Against seven measured activation energies of eliminations from silanes, halodisilanes and germanes in the gas, r²SCAN+rVV10 with zero-point terms was off by 0.18 eV on average (8%), and missed our mark on the changes between like reactions (0.28 eV off, or about 100% of their mean size). On those molecules ωB97M-V (7%) and CCSD(T) (5%) met our marks. The highest step of one atom's removal didn't predict the measured activation energies of eight whole etches of Si and SiO₂, and missed our mark. Three of those, all by halogens or their atoms, had a stage for which no path to a stable product was found, and the other five were off by 0.8 eV on average (about 80%). RPBE has no dispersion term, so can put a state that dispersion binds, as it does a large adsorbed molecule, far too high. The methods' agreement is therefore also counted without it. A value “on a cluster” is a hybrid's on the slab, corrected to the named method on a cluster that is cut from it, and so isn't independent of that hybrid's."}, {"for": ["CH₂F₂", "COF₂"], "about": "Plane-wave PAW DFT on slabs in the DFT code, with no zero-point terms. A learned potential proposed the structures, r²SCAN+rVV10 converged them, and any other method is a single point on those. Where 17 saddles from the same search were set against experiments, mostly for small molecules on silicon and metals, r²SCAN+rVV10's energy from the gas was off by 0.38 eV on average (70% of their mean size), and too low in 16. Against seven measured activation energies of eliminations from silanes, halodisilanes and germanes in the gas, r²SCAN+rVV10 with zero-point terms was off by 0.18 eV on average (8%), and missed our mark on the changes between like reactions (0.28 eV off, or about 100% of their mean size). On those molecules ωB97M-V (7%) and CCSD(T) (5%) met our marks. The highest step of one atom's removal didn't predict the measured activation energies of eight whole etches of Si and SiO₂, and missed our mark. Three of those, all by halogens or their atoms, had a stage for which no path to a stable product was found, and the other five were off by 0.8 eV on average (about 80%). RPBE has no dispersion term, so can put a state that dispersion binds, as it does a large adsorbed molecule, far too high. The methods' agreement is therefore also counted without it."}], "members": [{"member": "CHF₃", "note": "Its own record lists a doubt.", "r²SCAN+rVV10": -0.39, "HSE06-D3(BJ)": -0.31, "rev-vdW-DF2": -0.29, "RPBE": 0.15, "ωB97M-V on a cluster": -0.33}, {"member": "CH₂F₂", "note": "Its own record lists a doubt.", "r²SCAN+rVV10": -0.29, "HSE06-D3(BJ)": -0.25, "rev-vdW-DF2": -0.24, "RPBE": 0.03, "ωB97M-V": -0.29}, {"member": "COF₂", "note": "Its own record lists a doubt.", "r²SCAN+rVV10": -0.37, "HSE06-D3(BJ)": -0.31, "rev-vdW-DF2": -0.29, "RPBE": 0.04, "ωB97M-V": -0.36}, {"member": "FNO", "note": "Its own record lists a doubt.", "r²SCAN+rVV10": -0.37, "CCSD(T) on a cluster": -0.19, "HSE06-D3(BJ)": -0.12, "rev-vdW-DF2": -0.29, "RPBE": 0.17, "ωB97M-V on a cluster": -0.13}, {"member": "HBr", "note": "Its own record lists a doubt. The bond may stay as a dative one, so this is an addition across it. In its adsorbed complex a proton is shared or has passed to a base.", "r²SCAN+rVV10": -1.25, "CCSD(T) on a cluster": -1.09, "HSE06-D3(BJ)": -1.32, "rev-vdW-DF2": -1.11, "RPBE": -0.63, "ωB97M-V": -1.14}, {"member": "HCOOH", "note": "Its own record lists a doubt. The bond may stay as a dative one, so this is an addition across it.", "r²SCAN+rVV10": -0.7, "CCSD(T) on a cluster": -0.61, "HSE06-D3(BJ)": -0.66, "rev-vdW-DF2": -0.62, "RPBE": -0.14, "ωB97M-V": -0.61}, {"member": "HCl", "note": "Its own record lists a doubt. The bond may stay as a dative one, so this is an addition across it. In its adsorbed complex a proton is shared or has passed to a base.", "r²SCAN+rVV10": -1.11, "CCSD(T) on a cluster": -0.93, "HSE06-D3(BJ)": -1.13, "rev-vdW-DF2": -1.0, "RPBE": -0.52, "ωB97M-V": -1.0}, {"member": "HF", "note": "Its own record lists a doubt. The bond may stay as a dative one, so this is an addition across it.", "r²SCAN+rVV10": -0.82, "CCSD(T) on a cluster": -0.64, "HSE06-D3(BJ)": -0.71, "rev-vdW-DF2": -0.74, "RPBE": -0.4, "ωB97M-V": -0.66}, {"member": "H₂", "note": "Its own record lists a doubt. The bond may stay as a dative one, so this is an addition across it.", "r²SCAN+rVV10": -0.03, "CCSD(T) on a cluster": -0.04, "HSE06-D3(BJ)": -0.06, "rev-vdW-DF2": -0.03, "RPBE": 0.02, "ωB97M-V": -0.04}, {"member": "H₂O", "note": "Its own record lists a doubt. The bond may stay as a dative one, so this is an addition across it.", "r²SCAN+rVV10": -0.54, "CCSD(T) on a cluster": -0.47, "HSE06-D3(BJ)": -0.48, "rev-vdW-DF2": -0.45, "RPBE": -0.06, "ωB97M-V": -0.48}, {"member": "MeOH", "note": "Its own record lists a doubt. The bond may stay as a dative one, so this is an addition across it.", "r²SCAN+rVV10": -0.5, "CCSD(T) on a cluster": -0.47, "HSE06-D3(BJ)": -0.47, "rev-vdW-DF2": -0.45, "RPBE": -0.07, "ωB97M-V": -0.48}], "agreement": {"margin": 0.03, "all methods but RPBE and ωB97M-V on a cluster and CCSD(T) on a cluster": {"on_each_member's_sign": {"agree": 10, "disagree": 0, "too_close_to_tell": 1}, "on_each_pair's_order": {"agree": 50, "disagree": 1, "too_close_to_tell": 4}}, "all methods": {"on_each_member's_sign": {"agree": 6, "disagree": 3, "too_close_to_tell": 2}, "on_each_pair's_order": {"agree": 43, "disagree": 4, "too_close_to_tell": 8}}, "HSE06-D3(BJ) against r²SCAN+rVV10": {"on_each_member's_sign": {"agree": 10, "disagree": 0, "too_close_to_tell": 1}, "on_each_pair's_order": {"agree": 50, "disagree": 1, "too_close_to_tell": 4}, "mean_difference": 0.05, "mean_absolute_difference_as_percent_of_the_mean_size": 12.4, "mean_absolute_difference_in_changes_between_members_as_percent_of_their_mean_size": 22.0}, "rev-vdW-DF2 against r²SCAN+rVV10": {"on_each_member's_sign": {"agree": 10, "disagree": 0, "too_close_to_tell": 1}, "on_each_pair's_order": {"agree": 51, "disagree": 0, "too_close_to_tell": 4}, "mean_difference": 0.0782, "mean_absolute_difference_as_percent_of_the_mean_size": 13.5, "mean_absolute_difference_in_changes_between_members_as_percent_of_their_mean_size": 9.6}, "ωB97M-V against r²SCAN+rVV10": {"on_each_member's_sign": {"agree": 8, "disagree": 0, "too_close_to_tell": 1}, "on_each_pair's_order": {"agree": 35, "disagree": 0, "too_close_to_tell": 1}, "mean_difference": 0.0611, "mean_absolute_difference_as_percent_of_the_mean_size": 10.2, "mean_absolute_difference_in_changes_between_members_as_percent_of_their_mean_size": 15.2}, "RPBE against r²SCAN+rVV10": {"on_each_member's_sign": {"agree": 6, "disagree": 3, "too_close_to_tell": 2}, "on_each_pair's_order": {"agree": 44, "disagree": 4, "too_close_to_tell": 7}, "mean_difference": 0.451, "mean_absolute_difference_as_percent_of_the_mean_size": 77.9, "mean_absolute_difference_in_changes_between_members_as_percent_of_their_mean_size": 41.0}, "CCSD(T) on a cluster against r²SCAN+rVV10": {"on_each_member's_sign": {"agree": 7, "disagree": 0, "too_close_to_tell": 1}, "on_each_pair's_order": {"agree": 26, "disagree": 0, "too_close_to_tell": 2}, "mean_difference": 0.11, "mean_absolute_difference_as_percent_of_the_mean_size": 16.9, "mean_absolute_difference_in_changes_between_members_as_percent_of_their_mean_size": 18.6}, "ωB97M-V on a cluster against r²SCAN+rVV10": {"on_each_member's_sign": {"agree": 2, "disagree": 0}, "on_each_pair's_order": {"agree": 0, "disagree": 0, "too_close_to_tell": 1}, "mean_difference": 0.15, "mean_absolute_difference_as_percent_of_the_mean_size": 39.5, "mean_absolute_difference_in_changes_between_members_as_percent_of_their_mean_size": null}}}, {"quantity": "the reaction energy, in eV", "methods_and_checks": [{"for": ["CHF₃", "FNO", "HCOOH", "HF", "H₂", "H₂O", "MeOH"], "about": "Plane-wave PAW DFT on slabs in the DFT code, with no zero-point terms. A learned potential proposed the structures, r²SCAN+rVV10 converged them, and any other method is a single point on those. Where 17 saddles from the same search were set against experiments, mostly for small molecules on silicon and metals, r²SCAN+rVV10's energy from the gas was off by 0.38 eV on average (70% of their mean size), and too low in 16. Against seven measured activation energies of eliminations from silanes, halodisilanes and germanes in the gas, r²SCAN+rVV10 with zero-point terms was off by 0.18 eV on average (8%), and missed our mark on the changes between like reactions (0.28 eV off, or about 100% of their mean size). On those molecules ωB97M-V (7%) and CCSD(T) (5%) met our marks. The highest step of one atom's removal didn't predict the measured activation energies of eight whole etches of Si and SiO₂, and missed our mark. Three of those, all by halogens or their atoms, had a stage for which no path to a stable product was found, and the other five were off by 0.8 eV on average (about 80%). RPBE has no dispersion term, so can put a state that dispersion binds, as it does a large adsorbed molecule, far too high. The methods' agreement is therefore also counted without it. A value “on a cluster” is a hybrid's on the slab, corrected to the named method on a cluster that is cut from it, and so isn't independent of that hybrid's."}, {"for": ["CH₂F₂", "COF₂", "ClF₃", "PF₃", "SF₄"], "about": "Plane-wave PAW DFT on slabs in the DFT code, with no zero-point terms. A learned potential proposed the structures, r²SCAN+rVV10 converged them, and any other method is a single point on those. Where 17 saddles from the same search were set against experiments, mostly for small molecules on silicon and metals, r²SCAN+rVV10's energy from the gas was off by 0.38 eV on average (70% of their mean size), and too low in 16. Against seven measured activation energies of eliminations from silanes, halodisilanes and germanes in the gas, r²SCAN+rVV10 with zero-point terms was off by 0.18 eV on average (8%), and missed our mark on the changes between like reactions (0.28 eV off, or about 100% of their mean size). On those molecules ωB97M-V (7%) and CCSD(T) (5%) met our marks. The highest step of one atom's removal didn't predict the measured activation energies of eight whole etches of Si and SiO₂, and missed our mark. Three of those, all by halogens or their atoms, had a stage for which no path to a stable product was found, and the other five were off by 0.8 eV on average (about 80%). RPBE has no dispersion term, so can put a state that dispersion binds, as it does a large adsorbed molecule, far too high. The methods' agreement is therefore also counted without it."}], "members": [{"member": "CHF₃", "note": "Its own record lists a doubt. It's to the lowest product found. The path's own is +2.68 eV in r²SCAN+rVV10. The lowest product also has Si85–N100 formed, which its energy includes.", "r²SCAN+rVV10": 2.06, "HSE06-D3(BJ)": 2.29, "rev-vdW-DF2": 2.18, "RPBE": 3.31, "ωB97M-V on a cluster": 2.26}, {"member": "CH₂F₂", "note": "Its own record lists a doubt. It's to the lowest product found. The lowest product also has Si85–N100 formed, which its energy includes.", "r²SCAN+rVV10": 1.83, "HSE06-D3(BJ)": 2.02, "rev-vdW-DF2": 1.92, "RPBE": 2.97, "ωB97M-V": 1.93}, {"member": "COF₂", "note": "Its own record lists a doubt. It's to the lowest product found. The path's own is +1.54 eV in r²SCAN+rVV10. The lowest product also has Si85–N100 formed, which its energy includes.", "r²SCAN+rVV10": 0.6, "HSE06-D3(BJ)": 0.8, "rev-vdW-DF2": 0.77, "RPBE": 1.88, "ωB97M-V": 0.74}, {"member": "ClF₃", "note": "Its own record lists a doubt. A search for the etchant's first reaction there has a record of its own. It's to the lowest product found. The first search's product gives +1.40 eV in r²SCAN+rVV10. The lowest product also has Si85–N100 formed, which its energy includes. In the lowest product one of the etchant's atoms bridges two others.", "r²SCAN+rVV10": 1.34, "HSE06-D3(BJ)": 1.55, "rev-vdW-DF2": 1.54, "RPBE": 3.37, "ωB97M-V": 1.41}, {"member": "FNO", "note": "Its own record lists a doubt.", "r²SCAN+rVV10": 0.68, "CCSD(T) on a cluster": 0.81, "HSE06-D3(BJ)": 0.76, "rev-vdW-DF2": 0.89, "RPBE": 1.85, "ωB97M-V on a cluster": 0.81}, {"member": "HCOOH", "note": "Its own record lists a doubt. The bond may stay as a dative one, so this is an addition across it. It's to the lowest product found. The path's own is +0.36 eV in r²SCAN+rVV10.", "r²SCAN+rVV10": 0.31, "CCSD(T) on a cluster": 0.49, "HSE06-D3(BJ)": 0.45, "rev-vdW-DF2": 0.42, "RPBE": 1.26, "ωB97M-V": 0.44}, {"member": "HF", "note": "Its own record lists a doubt. The bond may stay as a dative one, so this is an addition across it. It's to the lowest product found. The path's own is +0.11 eV in r²SCAN+rVV10.", "r²SCAN+rVV10": 0.05, "CCSD(T) on a cluster": 0.27, "HSE06-D3(BJ)": 0.2, "rev-vdW-DF2": 0.16, "RPBE": 0.65, "ωB97M-V": 0.21}, {"member": "H₂", "note": "Its own record lists a doubt. The bond may stay as a dative one, so this is an addition across it. It's to the lowest product found. The path's own is +1.73 eV in r²SCAN+rVV10. ", "r²SCAN+rVV10": 1.55, "CCSD(T) on a cluster": 1.68, "HSE06-D3(BJ)": 1.44, "rev-vdW-DF2": 1.48, "RPBE": 1.68, "ωB97M-V": 1.61}, {"member": "H₂O", "note": "Its own record lists a doubt. The bond may stay as a dative one, so this is an addition across it.", "r²SCAN+rVV10": 0.54, "CCSD(T) on a cluster": 0.68, "HSE06-D3(BJ)": 0.65, "rev-vdW-DF2": 0.61, "RPBE": 1.23, "ωB97M-V": 0.64}, {"member": "MeOH", "note": "Its own record lists a doubt. The bond may stay as a dative one, so this is an addition across it.", "r²SCAN+rVV10": 0.58, "CCSD(T) on a cluster": 0.68, "HSE06-D3(BJ)": 0.69, "rev-vdW-DF2": 0.65, "RPBE": 1.47, "ωB97M-V": 0.66}, {"member": "PF₃", "note": "Its own record lists a doubt.", "r²SCAN+rVV10": 2.56, "HSE06-D3(BJ)": 2.63, "rev-vdW-DF2": 2.71, "RPBE": 3.87, "ωB97M-V": 2.76}, {"member": "SF₄", "note": "Its own record lists a doubt.", "r²SCAN+rVV10": 3.1, "HSE06-D3(BJ)": 3.24, "rev-vdW-DF2": 3.26, "RPBE": 5.06, "ωB97M-V": 3.24}], "agreement": {"margin": 0.03, "all methods but RPBE and ωB97M-V on a cluster and CCSD(T) on a cluster": {"on_each_member's_sign": {"agree": 12, "disagree": 0}, "on_each_pair's_order": {"agree": 62, "disagree": 2, "too_close_to_tell": 2}}, "all methods": {"on_each_member's_sign": {"agree": 12, "disagree": 0}, "on_each_pair's_order": {"agree": 57, "disagree": 6, "too_close_to_tell": 3}}, "HSE06-D3(BJ) against r²SCAN+rVV10": {"on_each_member's_sign": {"agree": 12, "disagree": 0}, "on_each_pair's_order": {"agree": 63, "disagree": 2, "too_close_to_tell": 1}, "mean_difference": 0.127, "mean_absolute_difference_as_percent_of_the_mean_size": 11.4, "mean_absolute_difference_in_changes_between_members_as_percent_of_their_mean_size": 8.6}, "rev-vdW-DF2 against r²SCAN+rVV10": {"on_each_member's_sign": {"agree": 12, "disagree": 0}, "on_each_pair's_order": {"agree": 64, "disagree": 1, "too_close_to_tell": 1}, "mean_difference": 0.116, "mean_absolute_difference_as_percent_of_the_mean_size": 10.1, "mean_absolute_difference_in_changes_between_members_as_percent_of_their_mean_size": 7.3}, "ωB97M-V against r²SCAN+rVV10": {"on_each_member's_sign": {"agree": 10, "disagree": 0}, "on_each_pair's_order": {"agree": 43, "disagree": 0, "too_close_to_tell": 2}, "mean_difference": 0.118, "mean_absolute_difference_as_percent_of_the_mean_size": 9.5, "mean_absolute_difference_in_changes_between_members_as_percent_of_their_mean_size": 4.4}, "RPBE against r²SCAN+rVV10": {"on_each_member's_sign": {"agree": 12, "disagree": 0}, "on_each_pair's_order": {"agree": 58, "disagree": 5, "too_close_to_tell": 3}, "mean_difference": 1.12, "mean_absolute_difference_as_percent_of_the_mean_size": 88.2, "mean_absolute_difference_in_changes_between_members_as_percent_of_their_mean_size": 54.4}, "CCSD(T) on a cluster against r²SCAN+rVV10": {"on_each_member's_sign": {"agree": 6, "disagree": 0}, "on_each_pair's_order": {"agree": 14, "disagree": 0, "too_close_to_tell": 1}, "mean_difference": 0.15, "mean_absolute_difference_as_percent_of_the_mean_size": 24.3, "mean_absolute_difference_in_changes_between_members_as_percent_of_their_mean_size": 8.8}, "ωB97M-V on a cluster against r²SCAN+rVV10": {"on_each_member's_sign": {"agree": 2, "disagree": 0}, "on_each_pair's_order": {"agree": 1, "disagree": 0}, "mean_difference": 0.165, "mean_absolute_difference_as_percent_of_the_mean_size": 12.0, "mean_absolute_difference_in_changes_between_members_as_percent_of_their_mean_size": 5.1}}}]}